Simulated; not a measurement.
{"material": "amorphous Ni₆₄Ir₁₈P₁₈", "nominal_atomic_percent": {"Ir": 18.0, "Ni": 64.0, "P": 18.0}, "how_its_cells_were_made": "The learned potential PET-MAD-S 1.6 cooled 6 melts of about 100 atoms (starting temperature 1700 to 1900 K) at 19 to 21 K/ps, with its pressure corrected to DFT's, to 45% of their starting temperature, and then to 300 K in a few ps. VASP, in r²SCAN at one k-point, without spin, then relaxed each glass's atoms and volume at 0 K. So fast a quench leaves more disorder than a real glass has, and the composition may really crystallise or unmix.", "cell": "Number 6 of 6. One cell's values scatter about the glass's.", "atoms_in_the_cell": {"Ir": 18, "Ni": 64, "P": 18}, "structure": {"method": "A learned potential's quench, relaxed in r²SCAN by VASP.", "cubic_cell_side_angstrom": 10.505, "positions_angstrom": {"Ir": [[8.55, 7.52, 7.31], [5.58, 6.1, 1.13], [9.52, 2.63, 0.18], [9.93, 1.23, 6.79], [4.68, 1.78, 5.68], [8.2, 3.71, 3.78], [5.15, 2.0, 1.39], [4.88, 8.03, 10.0], [7.49, 6.41, 3.09], [1.55, 2.92, 0.91], [4.52, 7.73, 5.58], [2.33, 0.06, 2.44], [6.59, 9.97, 9.73], [5.69, 4.2, 3.07], [7.25, 1.63, 6.18], [0.04, 4.13, 7.14], [6.82, 6.53, 9.17], [6.35, 3.95, 8.79]], "Ni": [[9.49, 5.12, 1.96], [0.02, 9.25, 6.47], [0.92, 0.48, 0.11], [7.09, 1.92, 10.18], [1.37, 5.47, 1.66], [0.43, 4.49, 9.7], [9.34, 7.55, 4.77], [4.55, 3.8, 7.21], [3.23, 8.56, 3.67], [8.84, 1.2, 4.29], [4.4, 10.1, 0.74], [8.24, 9.78, 5.86], [8.44, 2.71, 8.28], [10.16, 2.8, 2.55], [3.15, 0.06, 4.87], [3.6, 7.91, 7.99], [3.91, 4.44, 4.93], [6.39, 1.81, 3.77], [4.24, 10.1, 7.08], [0.05, 8.3, 8.76], [2.4, 4.1, 8.02], [3.9, 6.21, 3.05], [8.12, 1.5, 2.01], [1.78, 6.42, 8.83], [3.13, 5.98, 6.69], [10.28, 5.23, 4.51], [7.5, 3.72, 1.32], [5.54, 8.11, 3.25], [8.7, 9.92, 8.22], [6.04, 8.31, 7.57], [1.54, 8.03, 1.82], [7.38, 9.82, 3.36], [0.55, 6.73, 6.57], [4.91, 10.5, 3.13], [6.26, 3.84, 5.54], [8.23, 5.06, 7.63], [7.97, 5.65, 5.41], [2.17, 8.75, 10.07], [3.08, 0.38, 9.11], [8.94, 10.5, 0.19], [3.06, 6.6, 0.43], [8.59, 4.83, 9.99], [2.27, 2.61, 5.67], [0.86, 8.7, 4.02], [1.85, 0.49, 6.91], [5.43, 1.64, 8.21], [6.97, 7.81, 5.28], [1.21, 2.17, 8.79], [10.31, 6.75, 0.19], [5.84, 5.9, 6.89], [0.75, 0.49, 4.72], [8.47, 8.25, 10.03], [1.97, 6.53, 4.43], [3.64, 4.27, 1.52], [0.02, 2.86, 4.89], [1.94, 4.08, 3.5], [10.21, 0.17, 2.33], [4.3, 5.65, 8.96], [5.81, 9.97, 5.29], [2.26, 8.5, 5.98], [6.88, 8.4, 1.35], [9.34, 8.21, 2.2], [3.82, 2.93, 9.73], [3.75, 2.33, 3.45]], "P": [[6.56, 0.13, 1.48], [3.06, 1.27, 0.59], [1.88, 9.18, 7.98], [8.61, 3.49, 6.05], [8.05, 6.49, 0.8], [3.91, 8.16, 1.69], [1.69, 4.75, 5.65], [0.23, 6.7, 3.05], [1.5, 1.98, 3.36], [2.5, 4.71, 10.14], [6.52, 10.4, 7.47], [3.27, 2.01, 7.62], [5.66, 5.95, 4.62], [5.58, 3.98, 0.34], [9.84, 1.09, 9.05], [0.07, 8.98, 0.45], [10.05, 6.09, 8.47], [9.46, 9.64, 4.08]]}}, "density": {"method": "The volume that VASP's r²SCAN gave after the learned potential's quench.", "known_error": "Against 31 measured amorphous metals it was 3% high on average, and its root-mean-square error in a change was 9%.", "g_per_cm3": 11.1}, "resistivity": {"method": "Calculated by the Kubo–Greenwood formula, in r²SCAN without spin, by our plane-wave PAW DFT code, at 500 eV on a shifted 3×3×3 mesh. The formula's delta function is broadened to a half-width of 0.1 eV at 1/e of its height. The conductivity is averaged over the axes. The structure is VASP's relaxed one, with no thermal motion, so the temperature enters only by the Fermi function. Spin–orbit coupling, localisation beyond the cell, and a real sample's impurities, voids and surfaces are left out.", "known_error": "It narrowly missed our bar on 93 measured amorphous metals with under 40% of Mn, Fe and Co. It was about 10% low on average, and the root-mean-square error of the logarithm was 26% (32% among films), against 53% for one constant. By a split made afterwards, the 71 that are based on transition metals give 21% against 28%, with 83% of clearly different pairs in the right order, where our bar is 85%. All ten that measure over 300 µΩ cm came out at 0.4 to 0.7 of that. Only one of the 93 held nitrogen, and none was a boride or phosphide of an early transition metal.", "at_300_k_microohm_cm": 120.0, "at_other_broadenings_microohm_cm": {"0.05 eV": 127.0, "0.2 eV": 119.0, "0.4 eV": 123.0}, "notes_on_the_results": {"cautions": ["Among the checked alloys that were calculated at 100 to 200 µΩ cm, one constant did as well as this method (22%), so a small difference from another such alloy may not be real."]}}, "density_of_states": {"method": "Our sums over the same levels, in r²SCAN without spin, by our plane-wave PAW DFT code, each broadened by exp(−x²/s²) with s = 0.15 eV, and counting both spins.", "known_error": "It wasn't checked against measurements. A measured Sommerfeld coefficient is larger than the bare one, by the electrons' coupling to vibrations and spins.", "at_the_fermi_level_per_ev_and_atom": 0.92}, "run_times": ["r²SCAN ground state and Kubo–Greenwood sums in our DFT code (100 atoms): 227 s on 16 vCPUs (AMD EPYC)."]}